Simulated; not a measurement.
{"formula": "Au5In", "space_group": "C2/m", "property": "plasma frequency and Fermi velocity", "method": {"name": "r²SCAN", "program": "The DFT code and BoltzTraP2 26.3.1", "known_error": "In our tests on 28 metals, its plasma frequencies missed the measured ones by 13% in the median and were mostly too high, most of all in the magnets Fe and FeSn, at 1.7 and 2.6 times the measured."}, "notes": ["BoltzTraP2 interpolated the bands from 4521 irreducible k-points. The sums over the Fermi surface are at 300 K, without spin–orbit coupling. The plasma frequency is Drude's, unscreened. All electrons are taken to have one mean free path λ, which isn't calculated. Correlations that make electrons heavier are left out."], "structure": {"cell": {"a": 9.423, "b": 4.133, "c": 5.91, "beta": 109.4}, "sites": [["Au", "2a", 0, 0, 0], ["Au", "4i", 0.3295, 0, 0.669], ["Au", "4i", 0.3379, 0, 0.1674], ["In", "2c", 0, 0, 0.5]], "relaxed_in": "r²SCAN", "starting_structure": "a calculated one from the Alexandria database"}, "values": {"plasma_frequency_eV": 8.13, "rms_fermi_velocity_1e5_m_per_s": 12.7, "resistivity_times_mean_free_path_1e-16_ohm_m2": 9.66, "lowest_plasma_frequency_eV": 8.06, "highest_plasma_frequency_eV": 8.24, "resistivity_times_mean_free_path_along_best_axis_1e-16_ohm_m2": 9.35, "resistivity_times_mean_free_path_along_worst_axis_1e-16_ohm_m2": 9.88}, "ground_state": {"method": "r²SCAN", "program": "dft", "energy_above_hull_meV_per_atom": 5, "magnetic_order": "none"}, "notes_on_the_results": {"notes": ["The plasma frequency is 8.24 eV along b, 8.08 at 20° from the normal to the bc plane and 8.06 at 20° from c, with a root mean square of 8.13. On their own k-mesh, these sums have 0.28 states per eV and atom at the Fermi level.", "The resistivity times λ is 9.35 × 10⁻¹⁶ Ω m² along b, 9.76 at 6° from [101] and 9.88 at 21° from [10−1], with a harmonic mean of 9.66.", "The remaining notes are on the crystal's structure and ground state.", "The crystal's relaxation began in space group Cm with 6 atoms in the primitive cell, and ended within 0.03 Å of the higher symmetry of space group C2/m."]}, "run_times": {"this_property": ["r²SCAN single point with band energies (6 atoms, 480 k-points, bands at 186 k-points): 20 s on 4 vCPUs (Intel Xeon).", "r²SCAN single point with band energies, 10 runs (6 atoms, 480 k-points): from 9 s (bands at 320 k-points) to 24 s (bands at 1,131 k-points) on 16 vCPUs (Intel Xeon), summing to 2.6 min.", "BoltzTraP2, band interpolation and Boltzmann transport, 3 runs (6 atoms, 4 bands): from 7 s (523 irreducible k-points) to 12 s (1,513 irreducible k-points) on 4 vCPUs (AMD EPYC), summing to 27 s.", "BoltzTraP2, band interpolation and Boltzmann transport (6 atoms, 4 bands, 4,521 irreducible k-points): 56 s on 32 vCPUs (AMD EPYC).", "Together these used 74 vCPU-minutes."]}}